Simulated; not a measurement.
{"formula": "Cs2NaTlI4", "space_group": "P2/m", "property": "refractive index and optical absorption", "method": {"name": "r²SCAN+rVV10 by independent particles, moved to HSE06's gap, without excitons, local fields, phonons or spin–orbit coupling", "program": "dft", "known_error": "In our tests on 54 crystals with direct gaps over 1.2 eV, it missed the refractive index measured below the gap by 3% on average, while Abbe numbers were about a quarter too high, and absorption near the edge was often only half the measured."}, "notes": ["If p, d or f levels of Tl and I form a band edge, spin–orbit coupling mixes them, which can brighten a weak or forbidden transition, though not one that parity forbids, and can shrink the spread between polarisations.", "The onsets share the error of HSE06's gap. In our tests on ten halides of Tl or Pb, HSE06 without spin–orbit coupling missed the measured gap by 0.3 eV on average, either way.", "In our tests on five halides of Tl or Pb, HSE06's gap with the coupling was 0.4 to 1.0 eV narrower than the measured one.", "Coordinates of k are in the reciprocal axes of the conventional cell.", "The remaining notes are on the crystal's structure and ground state.", "Without spin–orbit coupling, the gap in r²SCAN+rVV10 of a halide of Tl or Pb is typically about 10% too narrow.", "With spin–orbit coupling a gap in r²SCAN+rVV10 is usually too narrow, so it needn't be nearer the real one than the gap without."], "caution": "Some of these results are doubtful; see the notes after them.", "values": {"refractive_index_at_long_wavelengths": 1.89, "electronic_permittivity": 3.57, "refractive_index_at_589_nm": 1.95, "refractive_index_at_589_nm_by_polarisation": {"nearly perpendicular to the ab plane": 1.94, "along b": 1.95, "at 9° from a": 1.97}, "birefringence_at_long_wavelengths": 0.023, "birefringence_at_589_nm": 0.029, "abbe_number": 19, "onset_of_direct_absorption_at_1_per_μm_eV": 4.27, "onset_above_band_gap_eV": 0.25, "onset_of_direct_absorption_at_10_per_μm_eV": 4.79, "direct_absorption_at_589_nm_per_μm": 0, "efficiency_of_an_ideal_solar_cell_0.5_μm_thick_by_direct_absorption_percent": 0.0}, "structure": {"cell": {"a": 8.759, "b": 5.005, "c": 8.908, "beta": 108.64}, "sites": [["Cs", "1a", 0, 0, 0], ["Cs", "1e", 0.5, 0.5, 0], ["Na", "1f", 0, 0.5, 0.5], ["Tl", "1g", 0.5, 0, 0.5], ["I", "2m", 0.2251, 0, 0.709], ["I", "2n", 0.248, 0.5, 0.2856]], "relaxed_in": "r²SCAN+rVV10", "starting_structure": "a calculated one from the Alexandria database"}, "ground_state": {"method": "r²SCAN+rVV10", "program": "dft", "energy_above_hull_meV_per_atom": 54, "magnetic_order": "none"}, "notes_on_the_results": {"notes": ["Every transition is moved up by 0.44 eV, which makes the least direct gap 4.18 eV, as in HSE06. The band gap in HSE06 is 4.02 eV, and without phonons nothing is absorbed between the two.", "The transition across r²SCAN+rVV10's least direct gap, at the zone-boundary point k = (0, 0, 0.5), is weak: its Kane energy 2|p|²/m is 0.66 eV, as a mean over polarisations. The first transition at that point whose mean Kane energy is 1 eV or more lies 0.57 eV higher.", "Some polarisation reaches 1 per μm at 4.21 eV, and at 4.45 eV all of them do, a spread of 0.24 eV. The first polarisation lies nearly perpendicular to the ab plane and the last along b, 90° apart.", "Up to 11 eV, the mean ε₂, smoothed by 0.1 eV, has peaks of 6.4 at 5.6 eV and 3.6 at 8.6 eV.", "Spin–orbit coupling, which is left out, narrows the least direct gap by 0.35 eV, and may move the onsets by as much."]}, "run_times": {"this_property": ["HSE06 single point with band energies (8 atoms, 18 k-points, bands at 6 k-points): 29 s on 16 vCPUs (Intel Xeon).", "r²SCAN+rVV10 single point with independent-particle optics (8 atoms, 54 k-points, 115 bands, k·p interpolation between the k-points): 1.7 min on 4 vCPUs (Intel Xeon).", "r²SCAN+rVV10 single point with independent-particle optics (8 atoms, 54 k-points, 1 k-point for the optics, 28 empty bands): 52 s on 4 vCPUs (Intel Xeon).", "Together these used 18 vCPU-minutes."]}}